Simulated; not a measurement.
{"formula": "RaPbTeO6", "space_group": "P312", "property": "spin–orbit splittings at the band edges", "method": {"name": "r²SCAN with spin–orbit coupling", "program": "dft", "known_error": "In our tests on 11 semiconductors with no atom heavier than tellurium, r²SCAN's split-off energies were typically 5% under the measured ones (in Carrier and Wei, arXiv:cond-mat/0403409), while its gaps are usually too narrow, and its spin splittings have had only one test against measurement (Sakano et al., arXiv:1205.3005)."}, "notes": ["The bands, and so the gap, were made self-consistent with spin–orbit coupling, with no atom moved.", "Coordinates of k are in the reciprocal axes of the conventional cell.", "The remaining notes are on the crystal's structure and ground state.", "Nearly all the compounds of Ra from which the hull is built are copies of like elements' compounds, so a missing competing phase is likelier than usual.", "The gap in r²SCAN is typically 20 to 30% too narrow, by our tests."], "structure": {"cell": {"a": 5.515, "c": 5.913}, "sites": [["Ra", "1a", 0, 0, 0], ["Pb", "1d", "1/3", "2/3", 0.5], ["Te", "1f", "2/3", "1/3", 0.5], ["O", "6l", 0.3988, 0.0317, 0.6919]], "relaxed_in": "r²SCAN", "starting_structure": "a guess, made by putting other elements into another crystal's structure, with its cell estimated from like compounds, by learned potentials and a fit to DFT's volumes"}, "values": {"r²SCAN_gap_without_the_coupling_eV": 2.24, "r²SCAN_gap_with_the_coupling_eV": 2.19, "valence_top_at": "near k = (0.12, 0.12, 0.08)", "conduction_bottom_at": "Γ", "valence_spin_splitting_meV": 76, "conduction_spin_splitting_meV": 0, "conduction_spin_splitting_coefficient_α_eV_Å": "under 0.05"}, "ground_state": {"method": "r²SCAN", "program": "dft", "energy_above_hull_meV_per_atom": 0, "magnetic_order": "none"}, "notes_on_the_results": {"notes": ["Without the coupling, neither edge is a threefold level that lies clear of the other bands, so no split-off energy is given.", "Spins at the valence edge: the band's two branches lie 76 meV apart. The edge is a valley away from the k-points at which time reversal makes them meet, so it has no linear coefficient. Of such points the band comes nearest to the edge at Γ, 69 meV lower, near which its branches part by 2αk, with α of 0.17 eV Å along [0 0 1] and next to nothing across it.", "Spins at the conduction edge: the band's two branches lie within 1 meV of each other. Near Γ they have no splitting that is linear in k, or one with a coefficient under 0.05 eV Å. The fit gives about 0.007, which is too small to be resolved here."]}, "run_times": {"this_property": ["r²SCAN+SOC single point with band energies (9 atoms, 4×4×4 k-mesh, with a search for the band edges over many further k-points): 2.0 min on 16 vCPUs (Intel Xeon)."]}}